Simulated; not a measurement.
{"material": "amorphous Al₅₇Si₂₆B₁₇ oxide", "family": "silicate glasses and oxynitrides", "design": {"base": "Al", "second": "B", "second_percent": 17, "third": "Si", "third_percent": 26, "fourth": null, "fourth_percent": 0, "nitrogen": 0}, "nominal_atomic_percent": {"Al": 21.67, "B": 6.46, "O": 61.98, "Si": 9.89}, "method": "One cell of this glass, which learned potentials quenched from the melt and DFT then relaxed. One cell's values scatter about the glass's. Springs kept the hot anions from pairing. So fast a quench leaves more disorder than a real glass has, and the composition may really crystallise or unmix. VASP then calculated the cells in r²SCAN+rVV10 at one k-point, without spin. A cell counts as relaxed if no force is over 0.15 eV/Å. A learned potential proposes how the ions follow a strain or a field, and directions in which it slides are pinned. That can leave one cell's modulus a fifth too high. The moduli are Voigt's averages, an upper bound. Neighbours are counted within 1.32 times the cation's usual distance to its three nearest anions, and their means are over the cations. The mean bond length averages each kind of bond's median. The formation energy is from the elements' crystals and molecules, whose runs had their own cutoff and k-meshes, with no correction. The electrons' responses are plain r²SCAN's. The spectrum is of independent electrons on a finer mesh, with the empty bands raised by HSE06's shift. Tauc's line is fitted where α is 30,000 to 200,000 per cm, and no gap is given where it ends well below the cells' lowest transitions. The index is at 633 nm, from ε∞ in a finite field, with that spectrum's dispersion.", "check_against_measurements": {"summary": "Against measurements on dense films and bulk glasses of oxides and oxynitrides, this method's mean error, and its root-mean-square error in a change, were: density 1% low and 5% (45 cases); Young's modulus 18% low and 21% (29 cases); index 1% high and 3% (34 cases); dielectric constant κ 3% low and 37% (76 cases); Tauc gap 13% low and 23% (31 cases, and 1 with no value). Over amorphous materials of all sorts, they were 1% high and 2% for 50 bond lengths, and 1% high and 13% for 53 coordination numbers. No formation energy or thermal conductivity was compared.", "properties": {"density": {"bar": "met", "least_change_taken_as_resolved": "12%"}, "Young's modulus": {"bar": "missed, with an error in a change of 21% (23% among films), against a bar of 11% and 64% for predicting no change", "least_change_taken_as_resolved": "26%"}, "refractive index": {"bar": "missed, with an error in a change of 4.1% among films, against a bar of 3.5% and 19% for predicting no change", "least_change_taken_as_resolved": "7%"}, "dielectric constant κ": {"bar": "missed, with an error in a change of 37% (45% among films), against a bar of 15% and 90% for predicting no change", "least_change_taken_as_resolved": "57%"}, "Tauc gap": {"bar": "missed, with an error in a change of 23%, against a bar of 9% and 39% for predicting no change", "least_change_taken_as_resolved": "26%"}, "mean bond length": {"bar": "missed, with an error in a change of 2.7% among films, against a bar of 2% and 22% for predicting no change", "least_change_taken_as_resolved": "4%"}, "mean coordination number": {"bar": "missed, with an error in a change of 13% (15% among films), against a bar of 10% and 69% for predicting no change", "least_change_taken_as_resolved": "17%"}}}, "atoms_in_the_cell": {"Al": 22, "B": 6, "O": 62, "Si": 10}, "density_g_per_cm3": 2.816, "youngs_modulus_gpa": 106.749, "mean_coordination": 4.158, "mean_bond_length_angstrom": 1.718, "formation_energy_ev_per_atom": -3.018, "static_dielectric_constant": 6.355, "refractive_index": 1.606, "tauc_gap_ev": 6.381, "bulk_modulus_gpa": 77.138, "shear_modulus_gpa": 42.048, "electronic_dielectric_constant": 2.547, "hse06_gap_between_levels_at_gamma_ev": 6.028, "failures": [], "structure_from_the_learned_potential": {"cubic_cell_side_angstrom": 10.464, "positions_angstrom": {"Al": [[8.439, 3.45, 8.993], [10.353, 6.212, 8.258], [0.286, 2.883, 3.906], [3.316, 3.737, 8.184], [3.613, 5.905, 9.965], [5.831, 10.163, 9.376], [4.117, 8.332, 5.444], [7.415, 9.63, 2.316], [8.218, 10.15, 4.783], [1.479, 4.996, 1.751], [7.69, 8.083, 7.171], [3.827, 5.318, 4.014], [0.544, 3.415, 6.843], [4.954, 3.17, 5.312], [10.221, 8.029, 6.129], [5.501, 2.348, 8.576], [1.422, 0.477, 5.446], [0.341, 10.195, 10.008], [1.989, 9.082, 7.523], [2.291, 6.362, 6.992], [6.228, 6.15, 5.684], [5.714, 1.108, 3.487]], "B": [[1.399, 2.122, 9.292], [3.155, 3.185, 0.373], [2.94, 3.128, 2.848], [10.215, 5.414, 10.397], [1.629, 6.545, 4.318], [5.844, 7.866, 3.261]], "O": [[0.848, 5.132, 7.052], [7.473, 3.435, 5.527], [4.991, 0.678, 8.032], [4.136, 3.193, 9.661], [9.738, 1.891, 2.954], [8.556, 1.049, 5.777], [2.904, 0.198, 6.514], [4.87, 8.43, 2.486], [2.675, 6.136, 5.218], [7.309, 9.386, 0.526], [1.023, 7.509, 7.528], [5.373, 7.325, 4.568], [8.382, 2.392, 10.384], [8.519, 8.771, 5.779], [0.459, 1.206, 9.078], [3.636, 2.864, 1.726], [6.335, 3.449, 1.13], [5.294, 6.153, 9.82], [2.046, 2.347, 10.459], [4.574, 3.145, 7.152], [3.273, 7.932, 6.93], [0.545, 7.186, 4.73], [6.943, 1.02, 1.98], [1.756, 2.907, 8.13], [9.847, 4.202, 4.615], [3.041, 8.892, 4.203], [2.704, 9.439, 1.462], [9.565, 9.086, 9.519], [7.166, 9.224, 8.496], [2.846, 7.293, 0.055], [4.998, 5.238, 2.689], [4.19, 0.487, 2.978], [5.27, 9.416, 6.164], [7.626, 4.555, 3.087], [9.664, 4.707, 9.304], [2.102, 6.033, 3.079], [5.029, 4.949, 5.368], [9.363, 3.047, 7.375], [7.766, 7.029, 9.656], [0.658, 9.632, 6.384], [4.519, 9.263, 9.948], [0.978, 2.275, 5.509], [0.306, 6.552, 9.942], [3.168, 5.462, 8.256], [6.054, 1.352, 10.045], [5.79, 2.881, 3.64], [10.334, 4.95, 1.189], [2.726, 4.66, 0.48], [6.695, 10.209, 3.976], [1.566, 3.438, 2.744], [0.17, 10.462, 1.212], [5.065, 1.397, 5.384], [7.158, 2.224, 7.857], [3.418, 3.489, 4.122], [1.079, 0.282, 3.76], [9.141, 7.101, 7.349], [7.06, 4.558, 8.748], [1.945, 9.481, 9.333], [6.406, 6.797, 7.367], [7.113, 7.926, 2.906], [7.862, 5.948, 5.244], [9.055, 9.877, 3.193]], "Si": [[8.104, 2.342, 6.556], [6.146, 4.106, 2.585], [7.041, 2.041, 0.713], [10.311, 0.401, 2.701], [4.564, 0.337, 6.506], [8.278, 4.566, 4.564], [8.082, 8.628, 9.808], [3.625, 9.473, 2.794], [3.069, 8.855, 10.455], [6.609, 6.073, 8.968]]}}, "structure_relaxed_by_dft": {"cubic_cell_side_angstrom": 10.443, "positions_angstrom": {"Al": [[8.427, 3.436, 8.969], [10.33, 6.195, 8.242], [0.285, 2.877, 3.896], [3.314, 3.73, 8.161], [3.596, 5.89, 9.956], [5.825, 10.145, 9.37], [4.108, 8.305, 5.439], [7.4, 9.605, 2.313], [8.205, 10.13, 4.77], [1.471, 4.975, 1.754], [7.664, 8.071, 7.155], [3.822, 5.315, 4.01], [0.547, 3.408, 6.828], [4.946, 3.16, 5.299], [10.192, 8.013, 6.121], [5.494, 2.343, 8.564], [1.425, 0.48, 5.429], [0.335, 10.178, 9.978], [1.979, 9.069, 7.506], [2.286, 6.356, 6.986], [6.212, 6.135, 5.674], [5.71, 1.11, 3.483]], "B": [[1.391, 2.108, 9.265], [3.154, 3.161, 0.372], [2.944, 3.099, 2.848], [10.192, 5.409, 10.386], [1.621, 6.54, 4.308], [5.828, 7.84, 3.244]], "O": [[0.854, 5.122, 7.04], [7.464, 3.44, 5.513], [4.992, 0.672, 8.021], [4.137, 3.179, 9.635], [9.702, 1.895, 2.948], [8.555, 1.052, 5.752], [2.906, 0.197, 6.496], [4.855, 8.427, 2.476], [2.677, 6.139, 5.216], [7.282, 9.377, 0.525], [1.013, 7.499, 7.507], [5.352, 7.299, 4.553], [8.384, 2.38, 10.364], [8.502, 8.761, 5.775], [0.437, 1.205, 9.042], [3.639, 2.842, 1.722], [6.332, 3.454, 1.116], [5.278, 6.123, 9.824], [2.044, 2.315, 10.435], [4.567, 3.13, 7.131], [3.273, 7.924, 6.935], [0.535, 7.178, 4.719], [6.931, 1.021, 1.983], [1.754, 2.903, 8.112], [9.841, 4.204, 4.604], [3.029, 8.869, 4.203], [2.687, 9.434, 1.463], [9.544, 9.063, 9.501], [7.144, 9.203, 8.479], [2.831, 7.282, 0.061], [4.987, 5.239, 2.68], [4.172, 0.502, 2.993], [5.275, 9.384, 6.149], [7.619, 4.56, 3.074], [9.641, 4.702, 9.283], [2.097, 6.014, 3.075], [5.021, 4.933, 5.36], [9.348, 3.048, 7.356], [7.736, 7.013, 9.648], [0.656, 9.619, 6.36], [4.507, 9.25, 9.931], [0.974, 2.27, 5.498], [0.31, 6.546, 9.923], [3.17, 5.455, 8.242], [6.048, 1.352, 10.029], [5.785, 2.881, 3.629], [10.301, 4.945, 1.204], [2.71, 4.637, 0.481], [6.681, 10.179, 3.965], [1.567, 3.416, 2.738], [0.162, 0.016, 1.198], [5.089, 1.391, 5.376], [7.149, 2.212, 7.84], [3.414, 3.475, 4.125], [1.09, 0.298, 3.739], [9.11, 7.083, 7.342], [7.043, 4.538, 8.725], [1.934, 9.469, 9.314], [6.382, 6.778, 7.36], [7.098, 7.899, 2.888], [7.848, 5.955, 5.232], [9.041, 9.854, 3.185]], "Si": [[8.092, 2.339, 6.537], [6.139, 4.108, 2.571], [7.039, 2.04, 0.715], [10.288, 0.408, 2.689], [4.57, 0.331, 6.493], [8.272, 4.572, 4.551], [8.062, 8.61, 9.794], [3.607, 9.466, 2.796], [3.057, 8.843, 10.438], [6.585, 6.053, 8.955]]}}, "run_times": ["melt and quench on the learned potential PET-MAD-S 1.6 (with VASP's single points, to correct its pressure), 4 runs (97 to 100 atoms): 5,065 to 5,860 s each on 4 vCPUs (AMD EPYC).", "r²SCAN+rVV10 relaxation in VASP, 6 runs (97 to 100 atoms): 258 to 508 s each on 16 vCPUs (AMD EPYC, Intel Xeon).", "r²SCAN response to a field in VASP, 4 runs (97 to 100 atoms): 470 to 639 s each on 16 vCPUs (AMD EPYC, Intel Xeon).", "r²SCAN+rVV10 force constants in VASP, 4 runs (97 to 100 atoms): 321 to 713 s each on 16 vCPUs (AMD EPYC, Intel Xeon).", "r²SCAN+rVV10 elastic constants in VASP, 6 runs (97 to 100 atoms): 513 to 1,744 s each on 16 vCPUs (AMD EPYC, Intel Xeon).", "HSE06 levels in VASP, 4 runs (97 to 100 atoms): 80 to 131 s each on 16 vCPUs (Intel Xeon).", "r²SCAN optical spectrum in VASP, 4 runs (97 to 100 atoms): 368 to 590 s each on 16 vCPUs (AMD EPYC).", "melt and quench on the learned potential PET-MAD-S 1.6, 2 runs (100 atoms): 4,096 to 7,008 s each on 4 vCPUs (AMD EPYC)."]}